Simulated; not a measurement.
{"material": "amorphous SiO₂/largely crystalline HfO₂ with an oxide layer of 75% C and 25% Al", "family": "dipole layers between amorphous silica and largely crystalline hafnia", "design": {"dopant": "C", "codopant": "Al", "share": 25}, "added_cations_1e14_per_cm2": {"Al": 1.81, "C": 5.44}, "method": "Learned potentials made this structure. NEP89 quenched the two films, and PET-MAD relaxed them, and then, with every mass set to 25 u, melted the middle of the stack at 5000 K, held it at 3200 K for 4.5 ps, cooled it to 1400 K in 9 ps and then to 100 K, and relaxed it. r²SCAN at 500 eV (PAW, Γ point, dipole correction) then relaxed it for up to 12 steps, towards 0.12 eV/Å. Atoms tagged 0 stayed where the potentials put them, and those tagged 2 moved as one body. The undoped stacks' and crystalline oxides' values were calculated beforehand in the DFT code, with the same PAW files. A threshold shift is the vacuum step of a blank, which is the same stack with a layer of HfO₂, less this stack's. In trials with C alone, no chain of bonds joined the silica to the hafnia in 12 of 16 cells. The shift of such a cell is that of two separate faces with the oxide between them, and not of a bonded gate stack. About half of the carbon was free CO₂.", "check_against_measurements": "This method missed its check: for six elements, differences between mean shifts were 0.32 V off, where 0.25 was allowed and predicting no change gives 0.44. That supports a large change's direction, and not its size. The other quantities are unchecked. Measured with Al alone, in other stacks: +40 mV for each 10¹⁴/cm² (Suarez-Segovia et al., IEEE Electron Device Letters), and +0.12 V for 0.56 nm of its oxide (Zheng et al., IEEE Transactions on Electron Devices, 2022). No measured shift was compared for C.", "limits": "There is no silicon channel, gate metal or fixed charge, and the layer was put at the interface by hand. The potentials have no explicit long-range electrostatics. PET-MAD's energies favour large dipoles more than r²SCAN's do, so it probably exaggerates differences between layers. The slab's free faces can set its gap. The melt's height is fixed by an assumed volume for each oxide, which the added thickness mostly repeats.", "note": "This is one small glass. Its step scatters from glass to glass by 0.6 to 1.2 V, depending on the layer, so only the mean of many is a prediction. A state's shares are as the DFT code divides it among the atoms, and another division would give other shares.", "zero_of_the_shifts": "The blank only adds HfO₂ to HfO₂, which should shift nothing, yet its vacuum step lies 0.26 ± 0.05 V from that of the stack with no layer, for an unknown cause. So the zero of these shifts is unsure by about that much, and those from the blank were mostly more negative than the measured ones.", "threshold_shift_of_all_cells_V": {"mean": -0.354, "standard_error": 0.119, "cells": 121, "mean_from_the_stack_with_no_layer": -0.088}, "r2SCAN": {"vacuum_step_hafnia_less_silica_eV": -2.093, "slab_gap_eV": 3.453, "highest_filled_state_shares": {"Si": 0.0, "O": 0.94, "Hf": 0.02, "C": 0.04, "Al": 0.0}, "lowest_empty_state_shares": {"Si": 0.0, "O": 0.43, "Hf": 0.57, "C": 0.0, "Al": 0.0}, "threshold_shift_V": 0.932, "largest_force_left_eV_per_angstrom": 0.792, "dopants": {"Al": {"effective_coordination_number": 3.76, "oxygen_bond_angstrom": 1.751, "share_of_its_oxygens_on_Si": 0.88, "share_of_its_oxygens_on_Hf": 0.0}, "C": {"effective_coordination_number": 2.44, "oxygen_bond_angstrom": 1.218, "share_of_its_oxygens_on_Si": 0.0, "share_of_its_oxygens_on_Hf": 0.53}}, "Si_O_Si_bridges": 43, "oxygens_on_one_Si": 10, "O_O_bonds": 0}, "structure_from_the_learned_potentials": {"cell_angstrom": [10.5, 10.5, 30.0], "elements": "Si Si O O Si O Si O Si Si O O O O O O Si O O Si O O Si O O O O O Si O O O O Si O O Si Si O O Si O Si Si O O Si Si O O O O O O Si O O O O O O O Si O O Si O Si Si O O Si O O O O O O Hf O Hf O O O Hf O O O O O O O Hf O O Hf O O O Hf O Hf Hf Hf Hf O Hf O Hf Hf O Hf O O O O O Hf O O Hf Hf O O Hf Hf O O O O O O O O O Hf Hf O O O Hf O Hf Hf C O Al O O O O C C O C O Al O O O C C O O O O O", "tags": "01010000111000011101111001001111111001100001110001010110001110011110111022211112211121111122122211112122122121122121211221212111121112221121111211111111111111111111111", "positions_angstrom": [[4.026, 0.804, 6.102], [9.21, 6.738, 12.615], [7.85, 9.579, 5.256], [8.039, 5.93, 9.7], [6.425, 9.243, 6.014], [7.815, 1.216, 8.47], [9.622, 6.257, 5.932], [5.628, 2.714, 8.75], [5.033, 8.2, 10.593], [2.728, 2.23, 10.878], [1.64, 7.741, 11.147], [0.784, 2.546, 5.411], [5.471, 4.987, 5.463], [0.204, 5.222, 5.231], [9.85, 6.064, 7.55], [6.247, 7.717, 9.623], [7.0, 2.181, 9.515], [1.929, 9.495, 9.083], [6.724, 6.075, 7.524], [6.575, 6.233, 9.112], [10.305, 4.508, 9.684], [3.41, 3.616, 10.205], [8.841, 4.715, 10.361], [9.876, 7.841, 5.585], [8.093, 5.905, 5.422], [5.009, 9.791, 10.839], [2.8, 4.302, 5.351], [1.184, 4.244, 7.424], [6.597, 8.115, 13.042], [6.583, 1.348, 10.826], [1.473, 6.575, 8.852], [2.039, 1.702, 9.509], [6.005, 0.83, 16.043], [4.591, 3.965, 9.1], [5.477, 5.185, 9.691], [3.598, 0.368, 7.636], [8.024, 10.09, 8.38], [2.126, 7.921, 9.645], [5.405, 7.569, 12.069], [4.524, 2.376, 5.946], [1.084, 0.961, 5.715], [5.212, 10.276, 5.63], [9.383, 9.387, 5.826], [8.776, 9.617, 11.455], [9.142, 5.287, 11.864], [10.147, 9.619, 15.668], [1.238, 4.073, 5.812], [2.177, 0.593, 8.425], [4.113, 4.438, 7.603], [7.912, 3.306, 13.76], [6.049, 7.687, 5.615], [3.745, 7.695, 9.764], [2.629, 0.649, 5.234], [8.444, 9.672, 9.882], [6.318, 1.998, 17.062], [6.734, 9.429, 7.616], [9.28, 9.691, 7.431], [1.032, 0.646, 7.302], [7.986, 3.361, 10.104], [1.514, 1.883, 11.954], [1.372, 9.765, 13.042], [10.432, 10.447, 5.133], [4.257, 4.004, 6.046], [7.402, 9.34, 12.247], [7.753, 6.969, 13.264], [0.69, 0.727, 12.841], [9.755, 0.312, 12.017], [0.467, 5.274, 8.444], [5.361, 0.657, 11.655], [9.574, 8.169, 11.707], [4.001, 1.502, 11.473], [6.55, 6.152, 5.929], [5.385, 9.831, 24.055], [7.851, 8.412, 22.712], [2.836, 9.954, 24.168], [1.377, 3.035, 20.393], [5.33, 6.817, 19.583], [0.147, 1.264, 22.168], [8.462, 4.582, 17.252], [10.358, 9.982, 24.211], [9.687, 1.408, 23.858], [1.318, 10.056, 20.518], [0.05, 8.331, 22.138], [6.317, 8.752, 18.369], [9.454, 4.745, 23.725], [7.022, 4.732, 18.851], [3.141, 8.35, 18.611], [5.391, 5.575, 14.845], [6.552, 3.279, 20.849], [9.38, 10.301, 19.991], [2.947, 6.612, 24.096], [7.875, 4.56, 22.541], [5.576, 1.639, 20.154], [0.45, 3.071, 24.005], [8.32, 6.437, 24.186], [6.607, 10.016, 22.485], [8.56, 10.409, 16.947], [9.648, 4.782, 18.886], [5.203, 5.247, 21.998], [7.218, 6.895, 18.812], [5.415, 1.355, 22.249], [4.793, 8.827, 19.693], [4.09, 8.294, 23.606], [1.78, 3.067, 22.479], [7.848, 10.049, 18.759], [2.603, 8.321, 22.192], [1.492, 10.017, 22.562], [1.024, 1.134, 18.035], [4.142, 1.108, 23.859], [0.065, 8.488, 19.975], [3.2, 5.345, 19.644], [9.512, 8.087, 23.763], [0.26, 6.497, 24.067], [5.165, 8.503, 21.806], [2.68, 4.859, 22.251], [10.47, 4.759, 22.016], [5.668, 1.798, 24.867], [4.998, 4.771, 20.021], [4.071, 2.913, 20.014], [8.538, 3.017, 24.567], [6.816, 6.386, 22.668], [0.24, 1.344, 19.968], [7.926, 0.927, 23.137], [9.134, 2.472, 20.143], [4.21, 4.995, 23.76], [8.344, 4.236, 20.472], [4.439, 6.88, 16.505], [7.796, 6.329, 16.967], [5.997, 3.86, 12.579], [3.366, 3.072, 23.93], [0.957, 6.69, 20.441], [7.707, 6.326, 20.782], [6.059, 8.724, 14.414], [5.438, 6.824, 24.043], [2.62, 1.203, 22.338], [1.573, 6.521, 22.498], [1.316, 4.936, 19.441], [4.994, 2.73, 17.65], [5.898, 4.35, 24.547], [4.159, 0.345, 19.25], [3.197, 1.925, 18.112], [6.886, 1.364, 18.524], [1.29, 0.433, 16.08], [6.727, 2.865, 23.627], [8.976, 10.087, 15.747], [2.42, 4.631, 15.786], [6.381, 10.438, 14.612], [10.007, 4.322, 15.651], [0.978, 8.517, 18.189], [6.508, 10.207, 20.465], [2.093, 3.676, 17.822], [2.198, 8.7, 17.817], [2.007, 4.712, 16.912], [7.438, 3.06, 16.593], [4.904, 6.237, 15.659], [0.614, 1.298, 14.38], [0.819, 8.209, 12.528], [0.625, 4.101, 13.634], [5.723, 0.694, 13.204], [8.798, 8.13, 19.035], [6.946, 3.578, 13.174], [0.096, 4.222, 14.632], [0.055, 6.911, 13.482], [1.373, 5.694, 17.487], [3.002, 1.324, 16.294], [2.415, 9.241, 16.693], [8.237, 10.294, 14.747]]}, "structure_after_r2SCAN": {"cell_angstrom": [10.5, 10.5, 30.0], "elements": "Si Si O O Si O Si O Si Si O O O O O O Si O O Si O O Si O O O O O Si O O O O Si O O Si Si O O Si O Si Si O O Si Si O O O O O O Si O O O O O O O Si O O Si O Si Si O O Si O O O O O O Hf O Hf O O O Hf O O O O O O O Hf O O Hf O O O Hf O Hf Hf Hf Hf O Hf O Hf Hf O Hf O O O O O Hf O O Hf Hf O O Hf Hf O O O O O O O O O Hf Hf O O O Hf O Hf Hf C O Al O O O O C C O C O Al O O O C C O O O O O", "tags": "01010000111000011101111001001111111001100001110001010110001110011110111022211112211121111122122211112122122121122121211221212111121112221121111211111111111111111111111", "positions_angstrom": [[4.026, 0.804, 6.102], [9.193, 6.7, 12.604], [7.85, 9.579, 5.256], [8.042, 5.9, 9.713], [6.425, 9.243, 6.014], [7.815, 1.216, 8.47], [9.622, 6.257, 5.932], [5.628, 2.714, 8.75], [4.998, 8.119, 10.51], [2.662, 2.255, 10.756], [1.675, 7.94, 11.225], [0.784, 2.546, 5.411], [5.471, 4.987, 5.463], [0.204, 5.222, 5.231], [9.85, 6.064, 7.55], [6.231, 7.678, 9.57], [6.986, 2.164, 9.509], [1.94, 9.522, 9.112], [6.724, 6.075, 7.524], [6.588, 6.196, 9.1], [10.293, 4.465, 9.66], [3.373, 3.652, 10.174], [8.843, 4.677, 10.356], [9.876, 7.841, 5.585], [8.093, 5.905, 5.422], [4.975, 9.71, 10.665], [2.8, 4.302, 5.351], [1.184, 4.244, 7.424], [6.547, 8.034, 12.971], [6.545, 1.289, 10.791], [1.392, 6.593, 8.961], [1.935, 1.794, 9.396], [5.397, 0.605, 15.868], [4.589, 3.966, 9.089], [5.491, 5.161, 9.701], [3.598, 0.368, 7.636], [8.024, 10.09, 8.38], [2.096, 7.948, 9.682], [5.357, 7.51, 11.992], [4.524, 2.376, 5.946], [1.084, 0.961, 5.715], [5.212, 10.276, 5.63], [9.383, 9.387, 5.826], [8.724, 9.539, 11.407], [9.155, 5.252, 11.858], [9.699, 9.622, 15.276], [1.238, 4.073, 5.812], [2.177, 0.593, 8.425], [4.113, 4.438, 7.603], [7.66, 3.079, 13.33], [6.049, 7.687, 5.615], [3.69, 7.598, 9.736], [2.629, 0.649, 5.234], [8.403, 9.593, 9.852], [5.746, 1.813, 16.824], [6.734, 9.429, 7.616], [9.28, 9.691, 7.431], [1.032, 0.646, 7.302], [7.964, 3.328, 10.141], [1.486, 1.843, 11.866], [1.232, 9.826, 13.269], [10.432, 10.447, 5.133], [4.257, 4.004, 6.046], [7.349, 9.266, 12.192], [7.713, 6.906, 13.209], [0.568, 0.77, 12.726], [9.732, 0.244, 11.88], [0.467, 5.274, 8.444], [5.248, 0.575, 11.472], [9.559, 8.127, 11.702], [3.909, 1.401, 11.176], [6.55, 6.152, 5.929], [4.751, 9.533, 23.586], [7.217, 8.113, 22.243], [2.202, 9.656, 23.699], [0.789, 2.692, 19.873], [4.754, 6.515, 19.206], [-0.482, 0.984, 21.698], [7.97, 4.314, 16.768], [9.725, 9.684, 23.742], [9.053, 1.11, 23.389], [0.69, 9.739, 20.065], [-0.583, 8.006, 21.669], [5.704, 8.462, 17.917], [8.82, 4.447, 23.256], [6.504, 4.475, 18.364], [2.549, 7.996, 18.181], [5.06, 5.504, 14.352], [5.957, 3.006, 20.357], [8.75, 9.975, 19.601], [2.313, 6.314, 23.627], [7.241, 4.262, 22.072], [4.962, 1.368, 19.696], [-0.183, 2.773, 23.536], [7.686, 6.139, 23.717], [5.973, 9.718, 22.016], [8.132, 10.225, 16.676], [9.112, 4.489, 18.422], [4.58, 4.919, 21.532], [6.601, 6.601, 18.306], [4.781, 1.057, 21.78], [4.194, 8.516, 19.258], [3.456, 7.996, 23.137], [1.146, 2.769, 22.01], [7.23, 9.739, 18.356], [1.969, 8.023, 21.723], [0.858, 9.719, 22.093], [0.532, 0.806, 17.645], [3.508, 0.81, 23.39], [-0.542, 8.174, 19.5], [2.617, 5.008, 19.12], [8.878, 7.788, 23.294], [-0.374, 6.199, 23.598], [4.533, 8.211, 21.358], [2.047, 4.561, 21.782], [9.842, 4.448, 21.538], [5.034, 1.5, 24.398], [4.391, 4.436, 19.523], [3.388, 2.595, 19.807], [7.904, 2.719, 24.098], [6.182, 6.088, 22.199], [-0.415, 1.026, 19.512], [7.292, 0.629, 22.668], [8.536, 2.205, 19.682], [3.576, 4.697, 23.291], [7.747, 3.973, 20.007], [4.482, 6.319, 16.461], [7.342, 6.056, 16.485], [5.615, 3.629, 12.379], [2.732, 2.774, 23.46], [0.369, 6.393, 19.969], [7.114, 6.044, 20.316], [5.966, 8.608, 14.34], [4.805, 6.526, 23.573], [1.986, 0.905, 21.868], [0.94, 6.223, 22.028], [0.706, 4.638, 18.973], [4.482, 2.487, 17.65], [5.264, 4.052, 24.078], [3.537, 0.038, 18.874], [2.479, 1.678, 17.951], [6.422, 1.126, 18.19], [1.015, 0.162, 15.6], [6.094, 2.566, 23.158], [8.558, 10.129, 15.453], [2.317, 4.548, 15.553], [6.023, 10.351, 14.462], [9.607, 4.005, 15.24], [0.403, 8.245, 17.719], [5.878, 9.913, 20.009], [1.466, 3.413, 17.331], [1.633, 8.355, 17.359], [1.617, 4.543, 16.537], [6.769, 2.876, 16.177], [4.761, 5.916, 15.395], [0.308, 1.416, 14.188], [0.774, 8.233, 12.603], [0.529, 4.041, 13.411], [5.413, 0.559, 13.042], [8.183, 7.821, 18.576], [6.631, 3.347, 12.856], [-0.158, 4.004, 14.315], [0.015, 6.904, 13.506], [0.88, 5.487, 17.048], [2.629, 1.093, 16.117], [1.91, 8.832, 16.215], [7.841, 10.558, 14.508]]}, "run_times": ["melt and quench of 2 cells with the learned potential PET-MAD, 64 runs (167 atoms): 2,160 to 5,905 s each on 4 vCPUs (AMD EPYC, Intel Xeon).", "r²SCAN relaxation, 125 runs (167 atoms): 148 to 845 s each on 16 vCPUs (AMD EPYC, Intel Xeon).", "HSE06 single point, 4 runs (167 atoms): 375 to 515 s each on 16 vCPUs (AMD EPYC)."]}